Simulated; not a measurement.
{"formula": "BaRhNbO6", "space_group": "C2", "property": "band gap", "method": {"name": "HSE06, without phonons or spin–orbit coupling", "program": "dft", "known_error": "In our one test on a magnet of a 4d or 5d metal HSE06's gap was about 2 eV wider than the measured one, and in 44 magnetic insulators of 3d metals it missed by 0.7 eV on average."}, "notes": ["Whether the gap is direct is judged in the zone of the magnetic cell, which is twice as large as the crystal's primitive cell and folds its bands.", "The remaining notes are on the crystal's structure and ground state.", "r²SCAN can choose the wrong magnetic order, or give one to a crystal that really has none."], "caution": "Some of these results are doubtful; see the notes after them.", "structure": {"cell": {"a": 12.403, "b": 9.027, "c": 5.328, "beta": 113.88}, "sites": [["Ba", "2a", 0, 0, 0], ["Ba", "2b", 0, 0.4251, 0.5], ["Rh", "4c", 0.2489, 0.2939, 0.2692], ["Nb", "4c", 0.2287, 0.6355, 0.2048], ["O", "4c", 0.1481, 0.4686, 0.2671], ["O", "4c", 0.1487, 0.2479, 0.8899], ["O", "4c", 0.1521, 0.6436, 0.8061], ["O", "4c", 0.1534, 0.7896, 0.3122], ["O", "4c", 0.154, 0.1698, 0.3922], ["O", "4c", 0.1611, 0.9494, 0.778]], "relaxed_in": "r²SCAN", "starting_structure": "a calculated one from the Alexandria database"}, "values": {"band_gap_eV": 1.87, "gap_type": "indirect", "least_direct_gap_eV": 1.92}, "ground_state": {"method": "r²SCAN", "program": "dft", "energy_above_hull_meV_per_atom": 109, "band_gap_eV": 0.57, "magnetic_order": "antiferromagnetic", "kind_of_order_is_decided_in_this_method": false}, "notes_on_the_results": {"notes": ["HSE06 can hold up moments and open a false gap in a compound of a 4d or 5d metal that is really a metal, as many ruthenates and molybdates are.", "The remaining notes are on the crystal's structure and ground state.", "The crystal's relaxation began in space group P312 with 9 atoms in the primitive cell, and didn't keep that symmetry.", "The pattern of the opposed spins is in doubt, since the order that was lowest in rougher runs seems to lack a change of structure by which the ground state gained.", "Against the structure on which the magnetic orders were first compared, the lowest one's relaxation strains the crystal by up to 1.6% and shifts atoms by up to 0.34 Å.", "The ground state leaves out spin–orbit coupling, which is strong on Rh, and can change or remove the moments, and with them the order and any gap."]}, "run_times": {"this_property": ["HSE06 single point with band energies (36 atoms, 18 k-points, bands at 8 k-points, spin-polarised): 2.0 min on 32 vCPUs (AMD EPYC)."]}}